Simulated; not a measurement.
{"formula": "PtSn2Bi2Se2", "space_group": "C2/m", "property": "Bader charges", "method": {"name": "r²SCAN+rVV10, with Bader's analysis of the density", "program": "our DFT code", "known_error": "In our tests on over 100 crystals, our DFT code's and VASP's mean charges of an element differed by 0.01 e in the median, and by about 0.3 e at most, in perchlorates, where our DFT code's match a calculation with all the electrons."}, "notes": ["A Bader charge is not an oxidation state: in a salt it's usually smaller, and in an alloy it also counts how the atoms share the space.", "Our own script averages the atoms' charges, and gives any maximum of the density on a bond between two like atoms of a non-metal or metalloid to those atoms.", "Electrons between the atoms, as in an electride, count as an atom's unless the density has a maximum there.", "The values leave out spin–orbit coupling."], "structure": {"cell": {"a": 12.469, "b": 4.005, "c": 9.196, "beta": 124.51}, "sites": [["Pt", "2a", 0, 0, 0], ["Sn", "4i", 0.257, 0, 0.1547], ["Bi", "4i", 0.4508, 0, 0.7642], ["Se", "4i", 0.1704, 0, 0.6041]], "relaxed_in": "r²SCAN+rVV10", "starting_structure": "a calculated one from the Alexandria database"}, "values": {"mean_charges_e": {"Pt": -1.11, "Sn": 0.61, "Bi": 0.69, "Se": -0.75}, "mean_basin_volumes_Å3": {"Pt": 24.8, "Sn": 24.3, "Bi": 27.3, "Se": 30.5}}, "ground_state": {"method": "r²SCAN+rVV10", "program": "our DFT code", "energy_above_hull_meV_per_atom": 112, "magnetic_order": "none"}, "notes_on_the_results": {"notes": ["The remaining notes are on the crystal's structure and ground state.", "Spin–orbit coupling takes the ground state's density of states at the Fermi level from 0.42 to 0.56 per eV per atom."]}, "run_times": {"this_property": ["Our DFT code, r²SCAN+rVV10 single point with Bader charges (7 atoms, 525 k-points): 11 s on 16 vCPUs (AMD EPYC)."]}}